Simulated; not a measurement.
{"formula": "CaZn2Ge2", "space_group": "C2/m", "property": "optical response and colour of a metal", "method": {"name": "r²SCAN", "program": "dft", "known_error": "In our tests on 21 metals, its reflectance near 633 nm missed the measured one by 4 percentage points in the median, but by 19 to 28 in copper, TiN and AuAl₂, and in an earlier test by 38 in VN."}, "notes": ["The spectrum is that of independent particles, without local fields or spin–orbit coupling. The free electrons' damping isn't calculated, but taken as 0.1 eV. The transitions between bands are smeared by 0.1 eV, and their lifetimes, which would smooth peaks and dips, are left out.", "A reflectance is a flat surface's at normal incidence, and the colour is that of its mirror reflection in daylight. They and ε are means over polarisations. The film is free-standing and has that mean ε, and the sunlight is AM1.5G. The sphere is far smaller than the wavelength, and a value for a range is a mean over photon energy.", "The lowest plasmon is taken as the first energy at which ε₁ rises through zero with an ε₂ under 2, or under 5 if that zero is sharp. The strongest peak of energy loss can lie far higher. Over 8 eV ε₁ often grazes zero, so the plasmon can be many eV wide, and another zero could have counted. Its energy hasn't been tested against measurement."], "values": {"unscreened_plasma_energy_of_free_electrons_eV": 1.85, "least_unscreened_plasma_energy_over_polarisations_eV": 1.68, "polarisation_of_plasmon_and_onset": "in the direction in which the crystal conducts best", "lowest_plasmon_eV": 14.33, "interband_onset_eV": null, "reflectance_percent": {"450 nm": 55, "550 nm": 55, "633 nm": 56, "650 nm": 56}, "permittivity_at_633_nm": {"ε1": 9.6, "ε2": 30}, "interband_ε2": {"0.5 eV": 8.0, "0.75 eV": 15, "1 eV": 28, "1.25 eV": 29, "1.5 eV": 30, "2 eV": 30, "3 eV": 23, "5 eV": 7.5}, "colour_CIELAB": {"L*": 79, "a*": 1, "b*": -1, "C*": 1}, "sunlight_absorbed_by_an_opaque_piece_percent": 45, "daylight_through_a_10_nm_film_percent": 16, "width_of_hyperbolic_range_eV": 0.0, "absorption_of_a_small_sphere_in_water_um2_per_um3": {"400 to 700 nm": 9.2, "700 to 1350 nm": 2.9}, "mean_interband_ε2_from_800_to_2500_nm": 23}, "structure": {"cell": {"a": 6.069, "b": 6.046, "c": 5.983, "beta": 119.44}, "sites": [["Ca", "2a", 0, 0, 0], ["Zn", "4h", 0, 0.2182, 0.5], ["Ge", "4i", 0.4175, 0, 0.7621]], "relaxed_in": "r²SCAN", "starting_structure": "a calculated one from the Alexandria database"}, "ground_state": {"method": "r²SCAN", "program": "dft", "energy_above_hull_meV_per_atom": 13, "magnetic_order": "none"}, "notes_on_the_results": {"notes": ["The free electrons' plasma energy is 1.85 eV (2.0 at 6° from c, 1.8 along b and 1.7 nearly perpendicular to the bc plane). The plasmon is given for light polarised in the direction in which the crystal conducts best. That polarisation's ε₁ first rises through zero at 0.30 eV, but with an ε₂ of 14 that is too damped to count as a plasmon. The lowest zero that is sharp, or has little loss, is the plasmon at 14.33 eV.", "Up to 8 eV, the mean ε₂ of the transitions between bands has a local peak of 31 at 1.7 eV. For light polarised in the direction in which the crystal conducts best, the ε₂ of the transitions between bands is already over 1 at 0.3 eV, the lowest energy that is looked at, so no onset is given. A clear window, in which it stays under 1 just above the plasmon, is looked for only where the plasmon lies under 5 eV.", "At 633 nm, by axis, ε is 4.8 + 37i along c, 10 + 21i along b and 14 + 31i perpendicular to the bc plane. Depending on the polarisation, the reflectance runs from 50 to 62%, a contrast of 12 points.", "The absorption of a small sphere of it in water has no strong, clear peak between 0.5 and 5 eV, but rises to 59 μm² per μm³ by 5 eV. The sphere's plasmon needs ε₁ near −3.5 and a small ε₂.", "From 2.18 eV to 3.01 eV, ε₁ is negative for one polarisation and positive for another. But to count as hyperbolic it has to be larger in size than ε₂ in both, and no such range is 0.05 eV wide. Within that stretch it comes nearest at 2.85 eV, where ε is −5.6 + 25i nearly perpendicular to the ab plane and 5.9 + 25i along b."]}, "run_times": {"this_property": ["r²SCAN single point with independent-particle optics (5 atoms, 600 k-points, 150-point k-mesh for the optics, 66 bands, k·p interpolation between the k-points): 48 s on 4 vCPUs (AMD EPYC)."]}}